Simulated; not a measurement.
{"property": "adsorption energy", "adsorbate": "TiCl4", "adsorbate_name": "titanium tetrachloride", "adsorbate_formula": "Cl4Ti", "surface": "bare C54-TiSi₂(001)", "series": ["Adsorption of compounds of Ti on bare C54-TiSi₂(001), changing the ligands", "Adsorption of the compounds MCl4 on bare C54-TiSi₂(001), changing the central atom M", "Adsorption of TiCl4 on bare silicides and aluminides, changing the compound"], "definition": "The energy of the slab with one adsorbate, less those of the relaxed clean slab and the free adsorbate, so that a negative one means binding. It has no zero-point, thermal or spin–orbit term.", "method": "Plane-wave PAW DFT, with a dipole correction and Gaussian smearing of 0.2 eV, extrapolated to none. r²SCAN+rVV10 relaxed the slabs at a cutoff of 570 eV with a shifted 2×2 mesh, and their energies are single points with a Γ-centred 3×3 mesh. rev-vdW-DF2, vdW-DF2 and optB88-vdW each relaxed the lowest structure and its references again, with no search of its own (so a looser form may be lower in it) and with the slab scaled to its own lattice, at 510 eV (570 for vdW-DF2 and optB88-vdW). The free adsorbate is in a box, at Γ with 0.01 eV of smearing. The DFT code's cutoffs are the middle of a smooth edge, and its single points have its search for lower electronic states. The slab's runs have no spin, and that with the adsorbate was tested for a magnetic state.", "slab": "The slab was cut from the bulk crystal, with 4 atomic layers. The lowest 2 are held at the bulk's places. Its cell has 32 Ti and 64 Si, and one adsorbate on one side, which is 0.64 per nm².", "search": "The learned potential PET-MAD with D3 and another learned potential proposed poses from 208 starts and 48 further moves. DFT took a few steps in 20 trials, and went on to relax 6. The search was for the whole molecule, and didn't look for its reactions, whose products may lie much lower. Starts were put in contact, so a barrier may lie between the gas and a structure here.", "known_errors": "This sort of face wasn't checked against measurements. On others r²SCAN+rVV10 mostly bound small adsorbates too strongly, with mean errors of 23% for atoms, radicals and CO on bare metals, 31% for other molecules there and 41% on bare conducting compounds. Against the RPA on its own structures, on Cu, Ru, Mo and TiN, r²SCAN+rVV10 bound molecules more strongly by 0.42 eV on average (44%, in 38 cases), and atoms and radicals by 0.45 eV (12%, in 17). rev-vdW-DF2 did so by 21% and 13%. In 70 random cases, two searches that were at least as thorough as this one differed by over 0.05 eV in five (by up to 1.2 eV, or about 50%), and in a sixth only one of them found a minimum with the molecule whole. So a lower structure is missed in a few per cent or more. In 25 cases, 1.3 to 2 times the area moved the energy by 0.02 eV on average (1%), and 0.19 at most. On ten metallic faces two more held layers moved CO's and O's energies by 0.06 eV on average (2%), and by 0.13 at most.", "notes": ["This four-layer slab takes a slight (2×1) distortion, which is calculated and not a measured one.", "The energies here count from a higher, metastable form."], "outcome": "No start stayed whole when DFT relaxed it, even one that began with no bond to the surface, so there is no value for the whole adsorbate. The rest is for the lowest product of those starts or of the same at other sites, which needn't be the lowest that there is.", "energy_of_that_product_eV": {"r²SCAN+rVV10": -4.43, "rev-vdW-DF2": -4.21, "vdW-DF2": null, "optB88-vdW": -4.25}, "why_null": {"vdW-DF2": "The slab doesn't keep its form in that functional, where atoms of the clean one moved by up to 1.0 Å."}, "agreement": "The 3 functionals agree on the sign. They span 0.22 eV, or 5% of r²SCAN+rVV10's value.", "in_r²SCAN+rVV10": {"geometry": {"about": "A bond here is a distance within 0.4 Å of the sum of two covalent radii, or 0.3 Å with H.", "binding": "It is split into Cl3Ti (bonded to the surface's Si and Ti) and Cl (bonded to the surface's Ti). Within the adsorbate 1 Ti–Cl bond opened.", "bonds_to_the_surface": {"adsorbate Cl (which had bonds to 1 Ti) to surface Ti": {"ang": [2.27, 2.46, 2.47, 2.64], "bond_index_ICOBI": [0.78, 0.42, 0.42, 0.32]}, "adsorbate Ti (which had bonds to 4 Cl) to surface Si": {"ang": [2.38, 2.59], "bond_index_ICOBI": [0.71, 0.57]}, "adsorbate Ti (which had bonds to 4 Cl) to surface Ti": {"ang": [3.05, 3.09], "bond_index_ICOBI": [0.32, 0.29]}}, "height_of_its_lowest_Ti_over_the_outermost_Si_and_Ti_ang": 2.04, "its_most_changed_bonds_free_and_adsorbed_ang": {"Ti–Cl": [[2.172, 2.508], [2.172, 2.356], [2.172, 2.353]]}, "largest_move_in_the_slab_but_for_H_ang": {"Si": 0.34}, "shortest_distance_to_its_periodic_images_ang": 5.94}, "rVV10's_term_within_the_whole_eV": -0.57, "bader_charges_e": {"net_on_the_adsorbate's_atoms": -1.27, "at_its_closest_bonds_before_and_after": {"surface Si": [-0.58, -0.64], "adsorbate Ti (which had bonds to 4 Cl)": [2.03, 1.46], "adsorbate Cl (which had bonds to 1 Ti)": [-0.51, -0.65], "surface Ti": [1.23, 1.41]}}, "dipole_of_the_free_adsorbate_debye": 0.0, "work_function_clean_and_covered_eV": [3.84, 4.35], "d_band_centre_of_the_clean_site_from_the_fermi_level_eV": {"Ti": 0.97}, "other_relaxed_structures": [{"binding": "It is split into Cl3Ti (bonded to the surface's Si and Ti) and Cl (bonded to the surface's Ti). Within the adsorbate 1 Ti–Cl bond opened.", "energy_from_the_same_zero_eV": -4.08}], "structure": {"about": "In Å, from the slab's nearest atom, with z along the outward normal.", "cell_ang": [[12.547, 0.0, 0.0], [-1.763, 12.492, 0.0], [0.0, 0.0, 27.0]], "adsorbate": ["Ti 4.43 -0.91 1.87", "Cl 6.82 -1.55 2.25", "Cl 3.57 -3.04 2.39", "Cl 4.51 1.39 2.38", "Cl 0.01 0.02 2.27"], "nearest_atoms_of_the_slab": ["Ti 0.00 0.00 0.00", "Si 5.37 -1.01 -0.32", "Ti 3.60 -3.12 -0.07", "Ti 4.55 1.48 -0.08", "Si 2.78 -0.61 -0.11", "Ti 8.07 -1.61 -0.07", "Si 6.37 -3.83 -0.27", "Si 7.26 0.87 -0.25", "Si 0.84 -2.47 -0.23", "Si -0.88 2.69 -0.13", "Si 1.71 2.20 -0.23", "Si 4.42 -5.64 -0.18", "Si 3.69 4.01 -0.18", "Si -2.74 0.69 -0.22", "Si -1.74 -2.30 -0.22"]}}, "as_the_other_functionals_relaxed_it": {"rev-vdW-DF2": {"lattice_longer_by_percent": 0.6, "bond_from_its_Cl_to_Ti_ang": 2.27}, "optB88-vdW": {"lattice_longer_by_percent": 1.0, "bond_from_its_Cl_to_Ti_ang": 2.28}}, "orbital_levels_from_the_vacuum_eV": {"about": "An empty level within 1.2 eV of the vacuum is left out.", "r²SCAN+rVV10": {"free_adsorbate": {"highest_filled": -8.6, "lowest_empty": -4.53}}}, "runs_below": "They are those on the slab with its adsorbate, and any that ran out of memory. The references' had like inputs, and are left out with their warnings. The first steps were stopped after six on purpose, which the DFT code can call a failure.", "run_times": ["relaxations with a learned potential, and not DFT (101 atoms): 13 s on one shared H100.", "search for poses with the learned potential PET-MAD-S 1.6.0 and D3 (101 atoms): 1,105 s on 16 vCPUs (AMD EPYC).", "r²SCAN+rVV10 first steps from several poses in the DFT code, 6 runs (101 atoms): 471 to 1,190 s each on 8 vCPUs (AMD EPYC).", "r²SCAN+rVV10 relaxation, 6 runs (101 atoms): 232 to 931 s each on 8 vCPUs (AMD EPYC).", "r²SCAN+rVV10 single point (101 atoms): 962 s on 32 vCPUs (AMD EPYC).", "r²SCAN+rVV10 single point (101 atoms): 440 s on 16 vCPUs (AMD EPYC).", "rev-vdW-DF2 relaxation (101 atoms): 234 s on 8 vCPUs (AMD EPYC).", "rev-vdW-DF2 single point (101 atoms): 73 s on 16 vCPUs (AMD EPYC).", "vdW-DF2 relaxation (101 atoms): 442 s on 8 vCPUs (AMD EPYC).", "vdW-DF2 single point (101 atoms): 106 s on 16 vCPUs (AMD EPYC).", "optB88-vdW relaxation (101 atoms): 197 s on 8 vCPUs (AMD EPYC).", "optB88-vdW single point (101 atoms): 75 s on 16 vCPUs (AMD EPYC)."]}